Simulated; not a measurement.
{"formula": "LaPd4Sb2", "space_group": "P4_2/mnm", "property": "Mössbauer parameters", "of": {"nucleus": "121Sb"}, "method": {"name": "r²SCAN", "program": "dft", "known_error": "In our tests its isomer shifts missed 16 measured ones by 0.5 mm/s on average, and its quadrupole couplings missed 83 measured ones of various elements, three of them Sb's, by 10% in the median."}, "notes": ["The parameters are for atoms at rest. Velocities are for the γ ray of 37.13 keV. The coupling is eQVzz, for the ground level's tabulated quadrupole moment Q of −543 mb (Stone, IAEA, INDC(NDS)-0833, 2021).", "The isomer shift is against InSb, from the density at the nucleus by a straight line that is fitted to the measured shifts of 16 sites. In our tests that line put InSb itself at +0.47 mm/s, and not at zero. How well it ranks similar crystals hasn't been tested.", "Spin–orbit coupling is left out, which can move the gradients at and beside Sb. In our tests it moved some heavy elements' by next to nothing, and Bi's in Bi₂Se₃ by over half."], "structure": {"cell": {"a": 8.042, "c": 4.325}, "sites": [["La", "2a", 0, 0, 0], ["Pd", "8i", 0.1476, 0.5948, 0], ["Sb", "4f", 0.2817, 0.2817, 0]], "relaxed_in": "r²SCAN", "starting_structure": "a calculated one from the Alexandria database"}, "values": {"sites": {"Sb": {"isomer_shift_mm_per_s": 1.58, "quadrupole_coupling_mm_per_s": 8.08, "Vzz_1e21_V_per_m2": -18.4, "asymmetry": 0.77, "Vzz_axis": "at right angles to c"}}}, "ground_state": {"method": "r²SCAN", "program": "dft", "energy_above_hull_meV_per_atom": 24, "magnetic_order": "none"}, "notes_on_the_results": {"notes": ["By Löwdin's projections, Sb's valence shell holds 1.51 s and 3.52 p electrons, of which the p orbital along the axis of Vzz holds 1.27 electrons, and the two across it 1.13 each on average. These counts move charge from anions to cations, so they compare only between sites with like neighbours, and to about 0.03 electron. In our tests an imbalance of under 0.2 electron followed the gradient poorly. In a few test crystals an s electron was worth about −19 mm/s of shift, and a p electron +1."]}, "run_times": {"this_property": ["r²SCAN single point with electric field gradients (14 atoms, 640 k-points): 15 s on 16 vCPUs (AMD EPYC).", "r²SCAN single point with electric field gradients (14 atoms, 288 k-points): 37 s on 4 vCPUs (AMD EPYC).", "r²SCAN single point (14 atoms, 288 k-points): 53 s on 4 vCPUs (AMD EPYC).", "Together these used 10 vCPU-minutes."]}}